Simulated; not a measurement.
{"film": "Ru", "face": "Ru(10-11)", "precursor": "Ru(dmpd)2", "co_reactants": ["HCOOH"], "abbreviations": {"dmpd": "2,4-dimethylpentadienyl, C7H11", "Hdmpd": "2,4-dimethyl-1,3-pentadiene, C7H12"}, "about": "A calculated cycle of thermal atomic layer deposition (ALD), in growth on one face of the film itself, so it says nothing of nucleation on another material. Its values are calculated, and use a measurement only where they say so. The precursor and the process may never have been tried, and volatility wasn't calculated. * marks an adsorbed species, (g) a gas and (s) a solid. Formulas show which atoms are joined, and no multiple bonds.", "caveat": "In rev-vdW-DF2's tests of this slab with Cl, CO and an adatom, a finer k-mesh than the energies' moved an energy of adsorption by up to 0.02 eV (1.0%), a wider cell (where the site was the same) by 0.008 eV (0.4%), and more held layers by 0.09 eV (4.8%), where the percentages are of those energies' mean size.", "series": ["Thermal ALD on Ru(10-11) with HCOOH, in which the metal's precursor changes", "Thermal ALD on Ru(10-11) from Ru(dmpd)2, in which the co-reactant changes", "Thermal ALD from Ru(dmpd)2 and HCOOH, in which the film or its face changes"], "conditions": "Ru(dmpd)2 at 10 Pa for 2 s, then HCOOH at 100 Pa for 10 s, each followed by 5 s in vacuum.", "method": {"slab": "The slab was cut from the crystal at rev-vdW-DF2's lattice (a = 2.711, c = 4.276 Å), and is 6.5 Å thick, with its lowest 50% of atoms held. In rev-vdW-DF2 its surface energy is 10% above that of the lowest face that was tried, (0001).", "dft": "Plane-wave PAW DFT in our DFT code. Each adsorbed fragment and each step was calculated alone on a slab about 11 to 14 Å wide. Learned potentials proposed poses and paths, and rev-vdW-DF2 gave the structures and the adsorbates' harmonic vibrations. r²SCAN+rVV10, optB88-vdW and RPBE are single points on those. optB88-vdW is close kin to rev-vdW-DF2, so their agreement shows little. RPBE has no dispersion, and can leave a molecule unbound on those structures, which acts as a false barrier to its landing, so its kinetics means little for bulky precursors.", "network": "The steps were listed by rule: the loss of each ligand, the scissions of small fragments, chosen transfers of H and of ligands, and the ways to volatile products. A step outside that list may be faster. A metal complex or silane that any of our cycles doses is taken only in the pose in which it lands, even where a step makes it on the face. Some have a form that is lower by 0.2 to about 2 eV, so such a step can be far too slow. A larger ligand breaks down only by the one or two routes that a rough search with the learned potential PET-MAD found easiest, and takes H in one order. That choice matters: for one Ru precursor, adding other cycles' carbon fragments cut the growth 7 to 600 times, and the precursor's own deposition thousands of times.", "rates": "Harmonic transition-state theory, on the adsorbates' own modes less a saddle's lowest, with those under 50 cm⁻¹ raised to that, and ideal gases with their full entropy. There's no tunnelling, and equivalent paths count once. Diffusion and a molecule's landing in its adsorbed state are assumed to have no barrier. An atom joins or leaves a solid, with no barrier, as a bare adatom. On a flat face a lone one usually lies well above the solid, so the last ligand may leave more easily at a real step or island. A metal atom can also do so with one of the face's O, as at a kink, and in a further run with one halogen. Either can give etching, which may or may not be real. Where DFT's layers of a compound film's own elements, or of Al or Zn, gather into islands, atoms also pass straight between those and the solids, which can speed etching as well as growth, though a step's values are a lone adatom's. Other atoms first have to leave theirs.", "simulation": "Our own mean-field rate equations, with 15 sites a nm² and nothing fitted to measurements, ran from the clean face for up to 100 cycles. Residues can go on building up for thousands, so even a growth that isn't marked as still changing may later fall, or stop. By-products never return, one with a metal, Si or B but no C or H leaves no faster than its vapour pressure in that functional allows (where it isn't also a reactant, and the calculated solids and 100 Pa of O2 can make it up; RPBE's is often many powers of ten above the others', and can give false etching), and the face keeps its structure. In a cycle, residues stay on top and block the face, and a solid that their chemical potentials favour is only noted. The precursor was also run by itself, on the steps that all its cycles on this face share, and once more with its metal's carbides, nitrides, oxides and phosphides free to grow and one atomic layer of the film within reach. Any carbon of its own can also become graphite, with no barrier, in a third such run, and in no other. In those three its own O, and its N except on a nitride, are crowded as its other fragments are. No other solid has a surface of its own, so the model can miss the growth of an oxide that ends a real window. The cycles ended sooner only where they repeated exactly, or were very slow to integrate. Any others are marked as still changing if their deposit varied by over 5% plus 0.005 atoms a nm² in the last 30, unless they swing. A swing's mean can depend on the time steps. Bare foreign adatoms that are under 1e-20 a site name no solid, unless the face also holds islands of them, or bare carbon chains.", "crowding": "A fragment's binding weakens as in DFT's layers of it, or of one with the same two or more atoms other than H, and steeply beyond the densest, which a small cell can make too sharp for a large ligand. Any other, and NH3, is raised by the layer's spreading pressure times its van der Waals footprint, and if it's volatile by at most its binding. Any attraction in DFT's layers is left out, unless single atoms gather into islands. A gas with a calculated vapour pressure counts as volatile above 1e-4 Pa, a sharp switch that can itself start or stop the growth. Only this cycle's own layers lend their curves, so another cycle on this face may crowd the same fragment differently. A molecule that may lie on top of the layer takes almost no room, so one that evaporates slowly can pile up past a layer. A metal complex's saddle is raised as its reactants are, and any other by the mean of its two sides. There are no hydrogen bonds between unlike species, so NH3 and H2O are hindered too much. In 5678 of our rev-vdW-DF2 calculations of a fragment or a saddle in a layer of another, made after this rule was chosen, the mean rise was 0.52 eV, and 0.80 eV by this rule, whose mean error was 0.50 eV (77% of the rises' mean size). 40% of those layers were of O, CO, Cl or F, and 75% on pure metals. A full layer can jam, since a step's products need their whole size in it, which can give a false lack of growth. Growth can be very sensitive to those sizes: making one residue 7% smaller cut one cycle's a hundredfold, and giving fragments that differ only in H their own sizes, in place of one, moved some onsets by over 200 K, in several functionals alike. The model also assumes that H crowds only H, that bare metal atoms crowd only each other, that a co-reactant's own O, N, halogen, Si, B, Al or Zn species crowd only each other (but for O beside a halide or oxide precursor), and that all the rest crowd each other. In DFT's layers those groups do crowd each other. The assumption stands in for a real layer's defects and for reactions on top of it, so the groups' amounts can add up to more than a real face holds. One further run has a single group. Where a layer was calculated in two cells, and its lone fragment binds more strongly in the wider one than in the narrower, that gain is left out, as is any smaller repulsion."}, "checks_against_measurements": ["This model missed our pass mark against published processes (70% of each outcome right, and temperatures within 50 K, better than guessing their median and 75% in order). So did an earlier version, whose cases guided its changes. It ran at its own doses, on flat faces, and is fitted to no case, but wasn't built blind to any. Growth counted, self-limited or not, at any temperature that the paper tried, unless one foreign solid stayed favoured. The figures are rev-vdW-DF2's. Its new cases are too few for a pass. Of 6 processes that grew the metal, it grew it in 3, but all of those are just old cases with one more dose. In 6 that grew an oxide or a nitride, it grew no metal, but nothing else either. For 7 precursors, its temperatures of decomposition were a mean 219 K from the published ones (42% of the absolute temperature; +162 K with its sign), or 120 K (23%; +40 K) if their carbon can become graphite, against 85 K for guessing their median. Many of the published ones are only upper bounds, and one is disputed. On the old cases, which are no test of the changes, it grew the metal in 19 of the 24 that did (RPBE in 4, and rev-vdW-DF2 in 2 if every adsorbate crowds every other), and wrongly in 3 of the 11 that didn't. It was off by 78 K (16%; +58 K) in 18 lowest reported temperatures of growth, against 47 K for guessing, and by 267 K (50%; +255 K) in 8 of decomposition, or 126 K (24%; +37 K) with graphite, against 86 K. Temperatures outside 50 to 650 °C count as those ends, and without graphite 9 of the 15 precursors didn't decompose below 650 °C. Most of the processes that grew the metal burn the ligands of Ru, Rh or Ir, and none confirms the model's growth from a chloride, or of a silicide or an aluminide.", "The model also missed our pass mark on published processes for Co, Cu, Ni, Pt, W and four nitrides, with no silicide or aluminide among them. They were listed beforehand, but the model was then changed after runs on closely related cycles, and a few weren't calculated. In rev-vdW-DF2 it grew the metal in 13 of 15 that did (7 if every adsorbate crowds every other, and 4 in RPBE), though two of those were only a Cu precursor's own decomposition. The count stayed at 13 until more of nitrogen's steps were added, which made it 14, but that came after these results had been seen, so the gain is no test. It grew the metal in just 2 of 12 more that had been set aside as poorer tests. It grew a conducting nitride in 2 of 10 that did, and only from 450 °C. Of 28 that gave an oxide, another nitride or nothing, it wrongly grew the conductor in 11 (4 with that crowding), and nothing in 14. With O₂ or O₃ as the only co-reactant, all 12 processes of Co, Cu, Ni and W really gave oxides, but it gave the metal in 7. It was off by a mean 122 K (23% of the absolute temperature; +89 K with its sign) in 11 lowest reported temperatures of growth, most of all on the nitrides, against 79 K for guessing their median. In 11 temperatures of decomposition, many only bounds and none on Cu or Ni, it was off by 264 K (51%; +264 K), or 135 K (26%; +84 K) with graphite, against 66 K. Those figures count as 650 °C the 2 that didn't grow below that, and the 7 that didn't decompose (1 with graphite).", "Against the tabulated enthalpies of 26 whole reactions of 12 precursors (halides, carbonyls and RuO₄), for each molecule of precursor, the mean absolute error was 1.57 eV (47% of the mean size) in rev-vdW-DF2, 1.59 (47%) in r²SCAN+rVV10, 1.94 (57%) in optB88-vdW and 1.76 (52%) in RPBE. Every one was too far uphill in every method, so the methods' spread doesn't show this error. VASP repeated three of them in all but RPBE, and was a further 0.05 to 0.36 eV uphill (2% to 13% of the error). In rev-vdW-DF2, 93 differences between them of over 0.3 eV (5.1 on average) were 15% off, and 95% had the right sign. So rev-vdW-DF2 missed our pass mark (0.5 eV and 15%). For 3 that burn two precursors' ligands, the mean absolute error was 5.53 eV (8.9% of the mean size) in rev-vdW-DF2, 4.46 (7.1%) in r²SCAN+rVV10, 5.67 (9.1%) in optB88-vdW and 4.88 (7.8%) in RPBE. So rev-vdW-DF2 missed our pass mark (the same).", "Against 15 barriers of small molecules on Ru, Rh, Ir and NiAl, derived from measurements (three are those of functionals that match molecular beams, one of them RPBE), the mean absolute error was 0.41 eV (46% of the mean size) in rev-vdW-DF2, 0.50 (55%) in r²SCAN+rVV10, 0.35 (39%) in optB88-vdW and 0.16 (18%) in RPBE. On average rev-vdW-DF2 put the 7 from the gas 0.56 eV (77%) too low, the 5 splittings on the surface 0.29 eV (31%) too low and the 3 recombinations 0.28 eV (22%) too high. In rev-vdW-DF2, 29 differences between them of over 0.2 eV (0.87 on average) were 58% off, and 86% had the right sign. So rev-vdW-DF2 missed our pass mark (0.2 eV and 25%, with differences under 50% off and 85% right in sign). RPBE met it. Trends between faces are barely tested. No measured case had a halogen, a precursor or a large ligand, or was on Mo or a silicide.", "Against 9 binding energies of H, O and small molecules on Ru, Rh and Ir, derived from measurements, the mean absolute error was 0.33 eV (29% of the mean size) in rev-vdW-DF2, 0.49 (43%) in r²SCAN+rVV10, 0.33 (29%) in optB88-vdW and 0.29 (25%) in RPBE. In rev-vdW-DF2, all of them were too strong. RPBE's error is mostly that of NH₃ and two alkanes, which it binds too weakly or not at all. In rev-vdW-DF2, 7 differences between them of over 0.2 eV (0.61 on average) were 25% off, and 100% had the right sign. So rev-vdW-DF2 missed our pass mark (0.2 eV and 25%, with differences under 50% off and 85% right in sign). Trends between faces are barely tested. No measured case had a halogen, a precursor or a large ligand, or was on Mo or a compound."], "this_network": {"fragments": 61, "steps": {"with a saddle": 86, "with no saddle on their lowest proposed path": 2, "with an estimated top": 4}, "layers": 12}, "how_steps_are_given": "Each functional's list is the reaction energy and the barrier (electronic, in eV), and log10 of the rate constant per second at 200, 300 and 400 °C. All are for the bare face, and count from reactants that lie apart, so crowding changes them. A rate is the constant times each reactant's coverage, and a landing's is for one site at its dose's pressure. The bonds and the prefactor are rev-vdW-DF2's, and the prefactor goes with the electronic barrier at 300 °C. The lists of fastest steps rank only scissions, chosen transfers and desorption, and not additions or most other reverse steps, which may be faster.", "cycle": {"simulation": "rev-vdW-DF2's at 375 °C", "outcome": "self-limited growth", "its last cycle's balance for each Ru atom, to two figures, without traces but with side reactions, which an endless supply of gas can make huge": "Ru(dmpd)2(g) + 1.6e+07 HCOOH(g) → Ru(s) + 1.6e+07 CO2(g) + 25000 CO(g) + 1.6e+07 H2(g) + 25000 H2O(g)", "route": "One closed route along that cycle's net flows, for one unit of Ru. Others run beside it, so its net reaction needn't be the balance.", "net": {"reaction": "Ru(dmpd)2(g) + 14 HCOOH(g) → Ru(s) + 28 CO(g) + 25 H2(g)", "electronic energy, and free energy at 200, 300 and 400 °C with each gas at 1 bar, in eV": {"rev-vdW-DF2": [35.46, 3.93, -1.31, -6.59], "r²SCAN+rVV10": [38.8, 7.27, 2.03, -3.25], "optB88-vdW": [33.06, 1.52, -3.72, -8.99], "RPBE": [29.98, -1.56, -6.8, -12.07]}, "agreement": "The functionals disagree on the sign at 300 °C, where they differ by up to 8.83 eV, or 255% of its mean size.", "by_other_methods": {"about": "Enthalpy at 298 K, partly from measurement. The gases and the solid's free atoms are in each method, in Gaussians, with rev-vdW-DF2's vibrations. The atoms condense by their elements' measured enthalpies of sublimation (CRC Handbook, 2000), and a compound forms from its elements in rev-vdW-DF2. It has no spin–orbit coupling, whose lowering of a heavy atom would put deposition further downhill. No rate or simulation uses it. Against the tabulated enthalpies of 12 reductions of gaseous halides and oxides by H₂, the mean absolute error was 0.46 eV (20% of the mean size) in ωB97M-V, 0.55 (23%) in ωB97M(2) and 0.35 (15%) in CCSD(T). So ωB97M-V missed our pass mark (0.5 eV and 15%). On the 26 reactions by which the slabs' methods were checked, the mean absolute error was 0.72 eV (21% of the mean size) in ωB97M-V, 0.85 (25%) in ωB97M(2) and 0.32 (9.4%) in CCSD(T). On the 3 that burn ligands, the mean absolute error was 1.68 eV (2.7% of the mean size) in ωB97M-V, 1.68 (2.7%) in ωB97M(2) and 0.32 (2.1%) in CCSD(T) (on the 1 that gave a value). No scored case had Rh or Ir.", "enthalpy_at_25_°C_eV": {"CCSD(T)": 20.73, "ωB97M-V": 22.42, "ωB97M(2)": 22.22}}}, "doses": [{"dose": "Ru(dmpd)2", "sum": "Ru(dmpd)2(g) + 4 O* → Ru(s) + 4 CO(g) + 11 H2(g) + 10 C*", "steps": [{"step": "Ru(dmpd)2(g) → Ru(dmpd)2*", "rev-vdW-DF2": [-1.82, 0.0, 3.7, 3.6, 3.6], "r²SCAN+rVV10": [-2.33, 0.0, 3.7, 3.6, 3.6], "optB88-vdW": [-1.81, 0.0, 3.7, 3.6, 3.6], "RPBE": [0.68, 0.68, -8.0, -6.7, -5.8]}, {"step": "Ru(dmpd)2* → Ru(dmpd)* + dmpd*", "note": "Its top isn't a converged saddle, but is held where a learned potential's was.", "rev-vdW-DF2": [-3.9, 0.19, 11.2, 11.5, 11.7], "r²SCAN+rVV10": [-4.23, 0.12, 11.9, 12.1, 12.2], "optB88-vdW": [-3.63, 0.23, 10.7, 11.1, 11.3], "RPBE": [-2.94, 9.6, 10.1, 10.5], "log10_prefactor": 13.1}, {"step": "Ru(dmpd)* → Ru* + dmpd*", "note": "Its lowest proposed path had no saddle. Any further barrier is the height of a pose on that path over the lowest one.", "rev-vdW-DF2": [-0.09, 9.2, 9.9, 10.4], "r²SCAN+rVV10": [-0.05, 0.47, 8.6, 9.4, 9.9], "optB88-vdW": [0.02, 0.47, 8.7, 9.4, 10.0], "RPBE": [0.01, 0.58, 7.5, 8.4, 9.1], "log10_prefactor": 13.5}, {"step": "dmpd* → CH3C(CH2)CC(CH2)CH3* + H*", "times": "2", "rev-vdW-DF2": [0.29, 11.2, 11.5, 11.8], "r²SCAN+rVV10": [-0.45, 0.31, 10.9, 11.4, 11.7], "optB88-vdW": [-0.39, 10.7, 11.2, 11.5], "RPBE": [-0.42, 0.33, 10.8, 11.2, 11.6], "bonds_at_the_saddle": "C–H 1.63 Å", "log10_prefactor": 14.1}, {"step": "CH3C(CH2)CC(CH2)CH3* → CH3C(CH)CC(CH2)CH3* + H*", "times": "2", "rev-vdW-DF2": [-0.51, 0.24, 11.6, 11.9, 12.2], "r²SCAN+rVV10": [-0.66, 0.24, 11.6, 11.9, 12.1], "optB88-vdW": [-0.36, 0.27, 11.3, 11.7, 11.9], "RPBE": [-0.45, 0.27, 11.3, 11.7, 11.9], "bonds_at_the_saddle": "C–H 1.58 Å", "log10_prefactor": 14.0}, {"step": "CH3C(CH)CC(CH2)CH3* → CH3C(CH)CC(CH)CH3* + H*", "times": "2", "rev-vdW-DF2": [-0.42, 0.43, 10.0, 10.7, 11.1], "r²SCAN+rVV10": [-0.48, 0.47, 9.6, 10.3, 10.8], "optB88-vdW": [-0.37, 0.46, 9.7, 10.4, 10.9], "RPBE": [0.5, 9.3, 10.1, 10.6], "bonds_at_the_saddle": "C–H 1.54 Å", "log10_prefactor": 14.5}, {"step": "CH3C(CH)CC(CH)CH3* → CH3C(C)CC(CH)CH3* + H*", "times": "2", "rev-vdW-DF2": [-0.3, 0.63, 8.2, 9.1, 9.8], "r²SCAN+rVV10": [0.67, 7.8, 8.8, 9.5], "optB88-vdW": [-0.24, 0.67, 7.7, 8.8, 9.5], "RPBE": [-0.24, 0.7, 7.4, 8.5, 9.3], "bonds_at_the_saddle": "C–H 1.66 Å", "log10_prefactor": 14.7}, {"step": "CH3C(C)CC(CH)CH3* → CH3C(C)CH* + CH3CC*", "times": "2", "rev-vdW-DF2": [-0.5, 0.79, 5.6, 7.0, 8.0], "r²SCAN+rVV10": [-0.58, 0.81, 5.4, 6.8, 7.8], "optB88-vdW": [0.89, 4.6, 6.1, 7.2], "RPBE": [-0.58, 0.91, 4.3, 5.9, 7.1], "bonds_at_the_saddle": "C–C 1.92 Å", "log10_prefactor": 13.9}, {"step": "CH3C(C)CH* → CH3CC* + CH*", "times": "2", "rev-vdW-DF2": [-0.68, 0.59, 7.0, 8.0, 8.8], "r²SCAN+rVV10": [-0.74, 0.63, 6.6, 7.7, 8.5], "optB88-vdW": [-0.68, 0.64, 6.5, 7.6, 8.4], "RPBE": [-0.66, 0.66, 6.3, 7.4, 8.2], "bonds_at_the_saddle": "C–C 1.84 Å", "log10_prefactor": 13.2}, {"step": "CH3CC* → CH3C* + C*", "times": "4", "rev-vdW-DF2": [-0.88, 0.58, 7.5, 8.5, 9.3], "r²SCAN+rVV10": [-1.04, 0.55, 7.8, 8.8, 9.5], "optB88-vdW": [-0.75, 0.69, 6.4, 7.6, 8.5], "RPBE": [-0.71, 0.67, 6.7, 7.8, 8.7], "bonds_at_the_saddle": "C–C 1.88 Å", "log10_prefactor": 13.7}, {"step": "CH3C* → CH2C* + H*", "times": "4", "rev-vdW-DF2": [0.04, 0.61, 7.1, 8.0, 8.7], "r²SCAN+rVV10": [-0.03, 0.6, 7.2, 8.1, 8.8], "optB88-vdW": [0.12, 0.67, 6.4, 7.5, 8.2], "RPBE": [0.21, 0.72, 5.9, 7.1, 7.9], "bonds_at_the_saddle": "C–H 1.66 Å", "log10_prefactor": 13.4}, {"step": "CH2C* → CHC* + H*", "times": "4", "rev-vdW-DF2": [-0.31, 0.39, 10.2, 10.7, 11.1], "r²SCAN+rVV10": [0.37, 10.4, 10.9, 11.2], "optB88-vdW": [-0.2, 0.46, 9.4, 10.0, 10.5], "RPBE": [-0.21, 0.46, 9.4, 10.1, 10.5], "bonds_at_the_saddle": "C–H 1.52 Å", "log10_prefactor": 14.1}, {"step": "CHC* → C2* + H*", "times": "4", "rev-vdW-DF2": [0.4, 1.44, -0.4, 2.0, 3.7], "r²SCAN+rVV10": [0.31, 1.44, -0.4, 2.0, 3.7], "optB88-vdW": [0.47, 1.51, -1.2, 1.3, 3.1], "RPBE": [0.49, 1.49, -1.0, 1.5, 3.3], "bonds_at_the_saddle": "C–H 1.46 Å", "log10_prefactor": 14.6}, {"step": "C2* + O* → CCO*", "times": "4", "rev-vdW-DF2": [0.18, 1.66, -4.6, -1.5, 0.6], "r²SCAN+rVV10": [0.36, 1.82, -6.3, -2.9, -0.6], "optB88-vdW": [0.07, 1.6, -3.9, -1.0, 1.1], "RPBE": [-0.18, 1.67, -4.7, -1.6, 0.6], "bonds_at_the_saddle": "C–O 1.85 Å", "log10_prefactor": 13.1}, {"step": "CCO* → CO* + C*", "times": "4", "rev-vdW-DF2": [-0.98, 0.49, 8.1, 8.9, 9.5], "r²SCAN+rVV10": [-1.14, 0.44, 8.6, 9.3, 9.8], "optB88-vdW": [-0.84, 0.61, 6.8, 7.8, 8.6], "RPBE": [-0.78, 0.59, 7.0, 8.0, 8.7], "bonds_at_the_saddle": "C–C 1.67 Å", "log10_prefactor": 13.2}, {"step": "CO* → CO(g)", "times": "4", "rev-vdW-DF2": [2.19, 2.19, -6.9, -2.9, -0.2], "r²SCAN+rVV10": [2.37, 2.37, -8.8, -4.5, -1.5], "optB88-vdW": [2.07, 2.07, -5.6, -1.8, 0.7], "RPBE": [1.63, 1.63, -0.9, 2.0, 4.0], "log10_prefactor": 16.3}, {"step": "CH* → C* + H*", "times": "2", "rev-vdW-DF2": [-0.12, 0.9, 5.1, 6.6, 7.6], "r²SCAN+rVV10": [-0.23, 0.88, 5.3, 6.8, 7.8], "optB88-vdW": [-0.03, 1.01, 4.0, 5.7, 6.8], "RPBE": [-0.03, 0.97, 4.4, 6.0, 7.1], "bonds_at_the_saddle": "C–H 1.47 Å", "log10_prefactor": 14.5}, {"step": "2 H* → H2*, with no saddle by assumption", "times": "11", "note": "Many starts of H2* fell apart as they relaxed on the learned potential PET-MAD, so the simulation lets it split and rejoin with no saddle, beside any path that has one. DFT didn't test that.", "reaction_energy_eV": {"rev-vdW-DF2": 0.81, "r²SCAN+rVV10": 0.92, "optB88-vdW": 0.74, "RPBE": 0.74}}, {"step": "H2* → H2(g)", "times": "11", "rev-vdW-DF2": [0.53, 0.53, 9.0, 9.9, 10.5], "r²SCAN+rVV10": [0.68, 0.68, 7.4, 8.6, 9.4], "optB88-vdW": [0.47, 0.47, 9.6, 10.4, 10.9], "RPBE": [0.32, 0.32, 11.3, 11.8, 12.1], "log10_prefactor": 14.6}, {"step": "Ru* → Ru(s)", "reaction_energy_eV": {"rev-vdW-DF2": -0.82, "r²SCAN+rVV10": -0.86, "optB88-vdW": -0.75, "RPBE": -0.7}}]}, {"dose": "HCOOH", "sum": "14 HCOOH(g) + 10 C* → 24 CO(g) + 14 H2(g) + 4 O*", "steps": [{"step": "HCOOH(g) → HCOOH*", "times": "14", "rev-vdW-DF2": [-1.08, 0.0, 5.1, 5.0, 5.0], "r²SCAN+rVV10": [-1.36, 0.0, 5.1, 5.0, 5.0], "optB88-vdW": [-1.06, 0.0, 5.1, 5.0, 5.0], "RPBE": [0.0, 0.0, -0.2, -0.1, 0.1]}, {"step": "HCOOH* → COOH* + H*", "times": "14", "rev-vdW-DF2": [-0.79, 0.09, 13.0, 13.1, 13.1], "r²SCAN+rVV10": [-0.85, 0.06, 13.0, 13.1, 13.1], "optB88-vdW": [-0.7, 0.17, 12.5, 12.7, 12.8], "RPBE": [-0.85, 0.04, 13.0, 13.1, 13.1], "bonds_at_the_saddle": "C–H 1.34 Å", "log10_prefactor": 13.9}, {"step": "COOH* → CO* + OH*", "times": "14", "rev-vdW-DF2": [-1.0, 0.55, 8.4, 9.4, 10.2], "r²SCAN+rVV10": [-1.09, 0.59, 8.0, 9.1, 9.9], "optB88-vdW": [-0.99, 0.47, 9.3, 10.1, 10.8], "RPBE": [-0.98, 0.36, 10.5, 11.1, 11.6], "bonds_at_the_saddle": "C–O 1.68 Å", "log10_prefactor": 14.3}, {"step": "OH* → H* + O*", "times": "14", "rev-vdW-DF2": [-0.59, 0.73, 6.9, 7.9, 8.7], "r²SCAN+rVV10": [-0.61, 0.83, 5.9, 7.1, 8.0], "optB88-vdW": [-0.55, 0.77, 6.4, 7.6, 8.4], "RPBE": [-0.6, 0.74, 6.8, 7.8, 8.6], "bonds_at_the_saddle": "O–H 1.35 Å", "log10_prefactor": 14.4}, {"step": "CO* → CO(g)", "times": "24", "values": "as above"}, {"step": "C* + H* → CH*", "times": "10", "rev-vdW-DF2": [0.12, 1.02, 2.8, 4.7, 6.0], "r²SCAN+rVV10": [0.23, 1.11, 1.9, 4.0, 5.4], "optB88-vdW": [0.03, 1.03, 2.7, 4.6, 5.9], "RPBE": [0.03, 1.0, 3.0, 4.9, 6.2], "bonds_at_the_saddle": "C–H 1.47 Å", "log10_prefactor": 13.7}, {"step": "CH* + O* → HCO*", "times": "10", "rev-vdW-DF2": [1.33, 1.9, -7.3, -3.7, -1.2], "r²SCAN+rVV10": [1.44, 2.04, -8.8, -5.0, -2.3], "optB88-vdW": [1.26, 1.81, -6.4, -3.0, -0.6], "RPBE": [1.3, 1.89, -7.3, -3.7, -1.2], "bonds_at_the_saddle": "C–O 1.90 Å", "log10_prefactor": 12.9}, {"step": "HCO* → CO* + H*", "times": "10", "rev-vdW-DF2": [-0.67, 0.53, 9.0, 9.8, 10.4], "r²SCAN+rVV10": [-0.71, 0.48, 9.5, 10.3, 10.8], "optB88-vdW": [-0.6, 0.59, 8.3, 9.2, 9.9], "RPBE": [-0.81, 0.52, 9.1, 9.9, 10.5], "bonds_at_the_saddle": "C–H 1.49 Å", "log10_prefactor": 14.5}, {"step": "2 H* → H2*, with no saddle by assumption", "times": "14", "values": "as above"}, {"step": "H2* → H2(g)", "times": "14", "values": "as above"}]}]}, "competing_reactions": {"fastest_steps_of_each_reactant_and_ligand": {"Ru(dmpd)2*": [{"step": "Ru(dmpd)2* → Ru(dmpd)* + dmpd*", "values": "as above"}, {"step": "Ru(dmpd)2* + H* → Ru(dmpd)* + Hdmpd*", "note": "Its top isn't a converged saddle, but is held where a learned potential's was.", "rev-vdW-DF2": [-3.29, 9.3, 9.9, 10.3], "r²SCAN+rVV10": [-3.5, 0.3, 9.7, 10.2, 10.6], "optB88-vdW": [-3.22, 0.36, 9.1, 9.7, 10.1], "RPBE": [-2.6, 0.53, 7.2, 8.1, 8.8], "log10_prefactor": 12.8}, {"step": "Ru(dmpd)2* → Ru(CH3C(CH2)CC(CH2)CH3)(dmpd)* + H*", "rev-vdW-DF2": [-3.65, 0.74, 6.5, 7.5, 8.3], "r²SCAN+rVV10": [-3.91, 0.74, 6.4, 7.5, 8.2], "optB88-vdW": [-3.28, 0.87, 5.1, 6.4, 7.3], "RPBE": [-2.51, 0.93, 4.4, 5.8, 6.8], "bonds_at_the_saddle": "C–H 1.44 Å", "log10_prefactor": 14.0}, {"step": "Ru(dmpd)2* → Ru(dmpd)2(g)", "rev-vdW-DF2": [1.82, 1.82, -2.0, 1.4, 3.8], "r²SCAN+rVV10": [2.33, 2.33, -7.4, -3.0, 0.0], "optB88-vdW": [1.81, 1.81, -1.9, 1.5, 3.9], "RPBE": [-0.68, 0.0, 13.0, 13.1, 13.1], "log10_prefactor": 17.4}], "HCOOH*": [{"step": "HCOOH* → COOH* + H*", "values": "as above"}, {"step": "HCOOH* → HCOO* + H*", "rev-vdW-DF2": [-1.04, 0.43, 11.5, 12.1, 12.5], "r²SCAN+rVV10": [-1.08, 0.55, 10.2, 11.0, 11.6], "optB88-vdW": [-1.08, 0.4, 11.8, 12.3, 12.7], "RPBE": [-1.32, 0.07, 13.0, 13.1, 13.1], "bonds_at_the_saddle": "O–H 1.33 Å", "log10_prefactor": 15.9}, {"step": "HCOOH* → HCO* + OH*", "rev-vdW-DF2": [-1.13, 0.24, 11.3, 11.7, 12.0], "r²SCAN+rVV10": [-1.23, 0.3, 10.6, 11.2, 11.5], "optB88-vdW": [-1.1, 0.21, 11.6, 12.0, 12.2], "RPBE": [-1.01, 0.12, 12.6, 12.8, 12.9], "bonds_at_the_saddle": "C–O 1.92 Å", "log10_prefactor": 13.8}, {"step": "HCOOH* → HCOOH(g)", "rev-vdW-DF2": [1.08, 1.08, 6.8, 8.7, 10.1], "r²SCAN+rVV10": [1.36, 1.36, 3.8, 6.3, 8.0], "optB88-vdW": [1.06, 1.06, 7.0, 8.9, 10.1], "RPBE": [0.0, 0.0, 13.0, 13.1, 13.1], "log10_prefactor": 18.2}], "dmpd*": [{"step": "dmpd* → CH3C(CH2)CC(CH2)CH3* + H*", "values": "as above"}]}, "the_precursor_alone": {"about": "One dose and purge of the precursor on the clean face at 400 °C, in rev-vdW-DF2's simulation.", "gases_given_off_less_taken_up_per_nm2": {"H2(g)": 7.4, "Ru(dmpd)2(g)": -0.67}, "left_on_each_nm2": {"C*": 3.3, "C2*": 3.1}, "one_of_its_routes": "Ru(dmpd)2(g) → Ru(s) + 11 H2(g) + 4 C2* + 6 C*", "steps": [{"step": "Ru(dmpd)2(g) → Ru(dmpd)2*", "values": "as above"}, {"step": "Ru(dmpd)2* → Ru(dmpd)* + dmpd*", "values": "as above"}, {"step": "Ru(dmpd)* → Ru* + dmpd*", "values": "as above"}, {"step": "dmpd* → CH3C(CH2)CC(CH2)CH3* + H*", "times": "2", "values": "as above"}, {"step": "CH3C(CH2)CC(CH2)CH3* → CH3C(CH)CC(CH2)CH3* + H*", "times": "2", "values": "as above"}, {"step": "CH3C(CH)CC(CH2)CH3* → CH3C(CH)CC(CH)CH3* + H*", "times": "2", "values": "as above"}, {"step": "CH3C(CH)CC(CH)CH3* → CH3C(C)CC(CH)CH3* + H*", "times": "2", "values": "as above"}, {"step": "CH3C(C)CC(CH)CH3* → CH3C(C)CH* + CH3CC*", "times": "2", "values": "as above"}, {"step": "CH3C(C)CH* → CH3CC* + CH*", "times": "2", "values": "as above"}, {"step": "CH3CC* → CH3C* + C*", "times": "4", "values": "as above"}, {"step": "CH3C* → CH2C* + H*", "times": "4", "values": "as above"}, {"step": "CH2C* → CHC* + H*", "times": "4", "values": "as above"}, {"step": "CHC* → C2* + H*", "times": "4", "values": "as above"}, {"step": "CH* → C* + H*", "times": "2", "values": "as above"}, {"step": "2 H* → H2*, with no saddle by assumption", "times": "11", "values": "as above"}, {"step": "H2* → H2(g)", "times": "11", "values": "as above"}, {"step": "Ru* → Ru(s)", "values": "as above"}]}, "by_thermodynamics": {"about": "Each reactant's most favourable overall reaction by itself or with the film, whatever its rate, among the calculated solids and this network's gases, by rev-vdW-DF2's free energy at 300 °C.", "Ru(dmpd)2": {"reaction": "Ru(dmpd)2(g) → Ru(s) + 17/2 C(s) + 11/2 CH4(g)", "electronic energy, and free energy at 200, 300 and 400 °C with each gas at 1 bar, in eV": {"rev-vdW-DF2": [-5.66, -8.75, -9.32, -9.88], "r²SCAN+rVV10": [-5.77, -8.85, -9.43, -9.98], "optB88-vdW": [-5.76, -8.85, -9.42, -9.97], "RPBE": [-5.35, -8.43, -9.01, -9.56]}, "agreement": "The functionals agree on the sign at 300 °C, where they differ by up to 0.42 eV, or 5% of its mean size."}, "HCOOH": {"reaction": "HCOOH(g) → 3/4 CO2(g) + 1/4 CH4(g) + 1/2 H2O(g)", "electronic energy, and free energy at 200, 300 and 400 °C with each gas at 1 bar, in eV": {"rev-vdW-DF2": [-0.48, -0.78, -0.84, -0.9], "r²SCAN+rVV10": [-0.51, -0.81, -0.87, -0.93], "optB88-vdW": [-0.5, -0.8, -0.86, -0.92], "RPBE": [-0.62, -0.92, -0.98, -1.04]}, "agreement": "The functionals agree on the sign at 300 °C, where they differ by up to 0.14 eV, or 16% of its mean size."}}, "decomposition_in_the_gas": {"method": "Single points in Gaussian bases in our DFT code, on PBE0-D3(BJ) structures, for the single steps that a search with the learned potential OrbMol-v2 found likeliest. Saddles have transition-state theory's rates, and bonds that break without one a ceiling, from rejoining at every collision. The rates are for 10 Pa of the vapour in 100 Pa of N2, and are forward ones alone, so less is lost where the products rejoin. Surfaces, chains and routes of several steps aren't counted, and can be far faster. Against 5 measured rates of silanes' and aluminium alkyls' eliminations at high pressure, the rates were off by a mean factor of 18.1 in ωB97M-V, 19.8 in PBE0-D3(BJ) and 86.0 in r²SCAN-D4. As free-energy barriers, in ωB97M-V, 8 differences between them of over 0.2 eV (0.68 on average) were 29% off, and 100% had the right sign. So ωB97M-V missed our pass mark (tenfold, with differences under 50% off and 85% right in sign). No transition metal's rate was checked, nor the slowing at low pressure. These rates aren't in the simulation.", "Ru(dmpd)2": {"fastest_at_400_°C": "Ru(dmpd)2 → Ru(CH3C(CH2)CHC(CH2)CH2) + Hdmpd", "log10 of a ceiling on the calculated channels' forward rate per second at 200, 300 and 400 °C": {"ωB97M-V": [-21.6, -14.0, -8.7], "PBE0-D3(BJ)": [-21.3, -13.8, -8.5], "r²SCAN-D4": [-21.9, -14.2, -8.9], "ωB97M(2)": [-26.0, -18.2, -12.5], "CCSD(T)": [-24.2, -16.2, -10.5]}}, "HCOOH": {"fastest_at_400_°C": "HCOOH → H2O + CO", "log10 of the calculated channels' forward rate per second at 200, 300 and 400 °C": {"ωB97M-V": [-18.4, -13.1, -9.4], "PBE0-D3(BJ)": [-18.0, -12.8, -9.1], "r²SCAN-D4": [-16.7, -11.7, -8.2], "ωB97M(2)": [-18.3, -13.0, -9.3], "CCSD(T)": [-18.4, -13.1, -9.3]}}}}, "simulated_growth": {"about": "Simulated every 25 °C. Growth is the metal's atoms a nm² in the last cycle, and counts from 0.15. It's unlimited, as in chemical vapour deposition, if it's over 30 or if a dose of the precursor by itself still deposits over a quarter as much after 200 to 1,900 s of it, on the shared steps, which lack any traps or routes that this cycle's add. That deposit may then still be changing, by tenfold or more. What one reactant deposits otherwise is named at about that share, and etching is a net loss of the metal. Such rates assume an endless supply of gas. Self-limited growth needn't be saturated, since the cycle may clear the residues that stop a reactant by itself. A window is where growth is self-limited, the metal's share of the deposit is within 9 at.% of the film's, the precursor doesn't go on depositing with its residues, and no foreign solid is named. One is named only if it's favoured at the end of every dose (in unlimited growth, of the precursor's), among the elements and the incomplete set of compounds, nearly all binary, that were calculated. The face also has to hold over one atom a nm² of each of its foreign elements, even if only in whole ligands, so a solid may be favoured within a window too. Of several, the one that gains most for each of its atoms is named, though another may be more stable. All four functionals put every checked deposition from a halide, a carbonyl or RuO4 too far uphill, by about half of its enthalpy's mean size, so a lack of growth, or etching, may be false even where they agree.", "doubt": "The precursor's carbon has no sink in the model's main runs, so any that stays shuts the face, and limits the growth by assumption. A lack of deposition by the precursor alone, or a window's upper end, is therefore no sign that it's stable. In the other limit, if its carbon can also become graphite with no barrier, which may be too easy, the precursor alone first goes on depositing at 125 °C in rev-vdW-DF2. Only bare C atoms and chains become graphite, so any other fragments can jam the face, and delay that by over 100 K. Whether rev-vdW-DF2 has a window rests on which adsorbates are assumed to crowd each other.", "rev-vdW-DF2": {"outcomes": {"50 to 225 °C": "no growth of Ru, with solid C favoured", "250 to 300 °C": "self-limited growth, with solid C favoured", "325 to 650 °C": "self-limited growth"}, "°C": [100, 150, 200, 250, 300, 350, 400], "Ru in a cycle": [0, 0, 0.046, 0.27, 0.61, 0.59, 0.67], "Ru from the precursor alone, with no sink for its carbon": [0, 0, 0, 0, 0, 0, 0], "Ru from the precursor alone, if its residues can form solids, and its carbon graphite, with no barrier": [0, 1.6, 660, 5300, 4200, 1500, 520], "C left in broken ligands by its first dose": [19, 20, 14, 11, 9.4, 9.2, 9.4], "at_225_°C_where_the_cycles_give_no_growth": {"left_on_each_nm2": {"CCO*": 8.1, "O*": 7.0, "C*": 0.81, "H*": 0.061}, "most_limiting_step": "CO* → CO(g), in the dose and purge of HCOOH. Its barrier on the bare face is 2.19 eV. Made ten times faster both ways, it raises the growth a few cycles later from 0.14 to 0.25, the most of 31 tried that pile up no residue. Over the last 20 of 200 more cycles the mean growth is 0.25 with that haste, and 0.14 without."}}, "r²SCAN+rVV10": {"outcomes": {"50 to 250 °C": "no growth of Ru, with solid C favoured", "275 to 350 °C": "self-limited growth, with solid C favoured", "375 to 650 °C": "self-limited growth"}, "°C": [100, 150, 200, 250, 300, 350, 400], "Ru in a cycle": [0, 0, 0, 0.11, 0.49, 0.95, 1.1], "Ru from the precursor alone, with no sink for its carbon": [0, 0, 0, 0, 0, 0, 0], "Ru from the precursor alone, if its residues can form solids, and its carbon graphite, with no barrier": [0, 1.4, 1.5, 470, 12000, 28000, 15000], "C left in broken ligands by its first dose": [19, 20, 21, 18, 15, 14, 13], "at_250_°C_where_the_cycles_give_no_growth": {"left_on_each_nm2": {"CCO*": 8.5, "O*": 7.0, "H*": 1.1, "C*": 0.53}, "most_limiting_step": "CO* → CO(g), in the dose and purge of HCOOH. Its barrier on the bare face is 2.37 eV. Made ten times faster both ways, it raises the growth a few cycles later from 0.11 to 0.25, the most of 29 tried that pile up no residue. Over the last 20 of 200 more cycles the mean growth is 0.25 with that haste, and 0.11 without."}}, "optB88-vdW": {"outcomes": {"50 to 225 °C": "no growth of Ru, with solid C favoured", "250 to 275 °C": "self-limited growth, with solid C favoured", "300 to 650 °C": "self-limited growth"}, "°C": [100, 150, 200, 250, 300, 350, 400], "Ru in a cycle": [0, 0, 0.044, 0.21, 0.57, 0.57, 0.62], "Ru from the precursor alone, with no sink for its carbon": [0, 0, 0, 0, 0, 0, 0], "Ru from the precursor alone, if its residues can form solids, and its carbon graphite, with no barrier": [0, 1.4, 59, 2500, 28000, 50000, 26000], "C left in broken ligands by its first dose": [19, 18, 15, 11, 8.6, 7.7, 7.6], "at_225_°C_where_the_cycles_give_no_growth": {"left_on_each_nm2": {"CCO*": 7.1, "O*": 6.6, "C*": 1.4}, "most_limiting_step": "CH* + O* → HCO*, in the dose and purge of HCOOH. Its barrier on the bare face is 1.81 eV. Made ten times faster both ways, it raises the growth a few cycles later from 0.12 to 0.22, the most of 33 tried that pile up no residue. Over the last 20 of 200 more cycles the mean growth is 0.22 with that haste, and 0.12 without."}}, "RPBE": {"outcomes": {"50 to 650 °C": "no growth of Ru"}, "°C": [100, 150, 200, 250, 300, 350, 400], "Ru in a cycle": [0, 0, 0, 0, 0, 0, 0], "Ru from the precursor alone, with no sink for its carbon": [0, 0, 0, 0, 0, 0, 0], "Ru from the precursor alone, if its residues can form solids, and its carbon graphite, with no barrier": [0, 0, 0, 0, 0, 0, 0], "C left in broken ligands by its first dose": [0, 0, 0, 0, 0, 0, 0], "at_400_°C_where_the_cycles_give_no_growth": {"left_on_each_nm2": {"O*": 7.9}, "most_limiting_step": "Ru(dmpd)2* → Ru(dmpd)* + dmpd*, in the dose and purge of Ru(dmpd)2. Its barrier on the bare face is 0.34 eV. Made ten times faster both ways, it raises the growth a few cycles later from 1.1e-07 to 1.1e-06, the most of 39 tried that pile up no residue. Over the last 20 of 200 more cycles the mean growth is 1.1e-06 with that haste, and 1.1e-07 without."}}, "rev-vdW-DF2, if every adsorbate crowds every other": {"50 to 200 °C": "no growth of Ru, with solid C favoured", "225 °C": "no growth of Ru", "250 °C": "self-limited growth, with solid C favoured", "275 to 650 °C": "no growth of Ru"}}, "one_simulated_cycle": {"about": "Cycle 3 of rev-vdW-DF2's simulation at 375 °C, on each nm². Only the largest amounts are given.", "doses": [{"dose": "Ru(dmpd)2", "gases_given_off_less_taken_up": {"H2(g)": 6.9, "CO(g)": 3.0, "Ru(dmpd)2(g)": -0.62}, "left_after_its_purge": {"C*": 4.5, "C2*": 1.3}}, {"dose": "HCOOH", "gases_given_off_less_taken_up": {"HCOOH(g)": -10000000, "H2(g)": 10000000, "CO2(g)": 10000000, "CO(g)": 16000, "H2O(g)": 16000}, "left_after_its_purge": {"O*": 3.0, "C*": 1.4}}]}, "simulated_window_up_to_400_°C": {"rev-vdW-DF2": "325 to 400 °C", "r²SCAN+rVV10": "375 to 400 °C", "optB88-vdW": "300 to 400 °C", "RPBE": "none", "agreement": "The functionals disagree on whether there is one.", "rev-vdW-DF2, if every adsorbate crowds every other": "none", "what the precursor's own deposition leaves of each window if its carbon can also become graphite with no barrier": {"rev-vdW-DF2": "none", "r²SCAN+rVV10": "none", "optB88-vdW": "none"}, "caveat": "Within rev-vdW-DF2's window, a long dose of the precursor by itself favours solid C. It might go on decomposing on that solid, which the model can't show, so a real window may end far lower.", "solids_within_a_cycle": "At 375 °C rev-vdW-DF2 favours solid C after Ru(dmpd)2, by 0.66 eV an atom. The model keeps such atoms on top, for another dose to remove, so a real film may be less pure, or that solid.", "self-limited growth, without the window's other conditions": {"rev-vdW-DF2": "250 to 400 °C", "r²SCAN+rVV10": "275 to 400 °C", "optB88-vdW": "250 to 400 °C", "RPBE": "none"}}}